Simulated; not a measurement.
{"formula": "Ba4SbP2", "space_group": "I-42d", "property": "electric field gradients and quadrupole couplings", "method": {"name": "r²SCAN+rVV10", "program": "dft", "known_error": "In our tests on 74 crystals, none a known magnet or with a U, 83 quadrupole couplings lay typically 10% from the measured ones, but small ones can be far off, and in four salts with nearly degenerate d orbitals Fe's Mössbauer splittings were mostly 1.6 to 3 times too large."}, "notes": ["The gradients are for atoms at rest. Vzz is the tensor's principal value of largest size. A coupling is the size of eQVzz/h, for the isotope's tabulated quadrupole moment Q (Stone, IAEA, INDC(NDS)-0833, 2021).", "Spin–orbit coupling is left out, which can move the gradients at and beside Sb. In our tests it moved some heavy elements' by next to nothing, and Bi's in Bi₂Se₃ by over half.", "The gradients are those of the magnetic state, whose order, uneven filling of the orbitals or slight distortion can give a site a gradient or an asymmetry that the structure's symmetry forbids. Where it makes a site's atoms differ, the largest is given. An NQR line leaves out the hyperfine field of that order, which would split it."], "caution": "Some of these results are doubtful; see the notes after them.", "structure": {"cell": {"a": 10, "c": 9.927}, "sites": [["Ba", "16e", 0.0737, 0.1728, 0.3136], ["Sb", "4a", 0, 0, 0], ["P", "8d", 0.3747, 0.25, 0.125]], "relaxed_in": "r²SCAN+rVV10", "starting_structure": "a calculated one from the Alexandria database"}, "values": {"sites": {"Ba": {"Vzz_1e21_V_per_m2": -7.09, "asymmetry": 0.65, "isotope": "137Ba", "quadrupole_coupling_size_MHz": 40.4, "highest_NQR_line_MHz": 21.6}, "Sb": {"Vzz_1e21_V_per_m2": 1.22, "asymmetry": 0.0, "Vzz_axis": "along c", "isotope": "121Sb", "quadrupole_coupling_size_MHz": 16.1, "highest_NQR_line_MHz": 4.82}, "P": {"Vzz_1e21_V_per_m2": -1.73, "asymmetry": 0.07}}}, "ground_state": {"method": "r²SCAN+rVV10", "program": "dft", "energy_above_hull_meV_per_atom": 85, "magnetic_order": "ferromagnetic", "kind_of_order_is_decided_in_this_method": false}, "notes_on_the_results": {"notes": ["By Löwdin's projections, Sb's p orbital along the axis of Vzz holds 1.28 electrons, and the two across it 1.27 each on average. These counts move charge from anions to cations, so they compare only between sites with like neighbours, and to about 0.03 electron. In our tests an imbalance of under 0.2 electron followed the gradient poorly.", "At Ba and P, a coarser mesh of k-points may change the gradient by up to a quarter, or by 0.04 × 10²¹ V/m² where it is small.", "The remaining notes are on the crystal's structure and ground state.", "The magnetic order is undecided, since the lowest states are too close to rank with confidence. DFT often gives a metal weak moments that the real one lacks, so this one's may not be real.", "The moments vanish in a run with spin–orbit coupling, so the magnetic order that is given may exist only without it."]}, "run_times": {"this_property": ["r²SCAN+rVV10 single point with electric field gradients, 2 runs (14 atoms, spin-polarised): 73 s (192 k-points) and 2.1 min (8×8×8 k-mesh) on 16 vCPUs (AMD EPYC).", "r²SCAN+rVV10 single point (14 atoms, 192 k-points, spin-polarised): 1.8 min on 16 vCPUs (AMD EPYC).", "Together these used 81 vCPU-minutes."]}}